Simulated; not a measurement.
{"formula": "Rb2Na2OsO6", "space_group": "C2/m", "property": "relaxed structure and formation energy", "method": {"name": "r²SCAN", "program": "dft", "known_error": "On oxides and halides in our tests, it missed measured formation enthalpies by 0.07 eV per atom and volumes by 1% on average. Its competing phases and elements may have used any of our builds. Put on one zero, their energies agreed within 0.13 meV per atom in nine of ten, but about one magnetic run in fifty ended in another state."}, "notes": ["A learned potential took the relaxation's first steps, and DFT finished it. No distortion of lower symmetry was looked for, except any that an order of spins or orbitals brings, so the crystal may be unstable against one.", "The values with spin–orbit coupling rest on a further run, with no atom moved. All the others leave it out.", "The hull is built from a list of measured and predicted phases of these elements, in the same method. Most of those were relaxed by a learned potential and then loosely by DFT, which in a few left the potential's cell as it was.", "In our tests the cohesive energies of 22 transition metals missed by 0.4 eV per atom on average, and a compound carries its elements' errors in proportion.", "A label such as O1 counts that element's sites, in the structure's order.", "The formation energy is relative to bcc Rb, bcc Na, hcp Os and O₂ molecules.", "Our list of phases has no other structure of this formula, so none was compared.", "The gap in r²SCAN is typically 20 to 30% too narrow, by our tests."], "structure": {"cell": {"a": 5.923, "b": 9.668, "c": 6.625, "beta": 109.32}, "sites": [["Rb", "4g", 0, 0.1803, 0], ["Na", "4h", 0, 0.3396, 0.5], ["Os", "2c", 0, 0, 0.5], ["O", "4i", 0.1984, 0, 0.3326], ["O", "8j", 0.1897, 0.1361, 0.6716]], "relaxed_in": "r²SCAN", "before_relaxation": {"source": "a calculated one from the Alexandria database", "space_group": "C2/m", "cell": {"a": 6.045, "b": 9.85, "c": 6.698, "beta": 109.63}, "sites": [["Rb", "4g", 0, 0.1794, 0], ["Na", "4h", 0, 0.3404, 0.5], ["Os", "2c", 0, 0, 0.5], ["O", "4i", 0.197, 0, 0.3325], ["O", "8j", 0.1894, 0.1358, 0.6733]]}}, "values": {"formation_energy_eV_per_atom": -1.514, "energy_above_hull_meV_per_atom": 32, "cohesive_energy_eV_per_atom": 4.13, "band_gap_eV": 1.62, "gap_is_direct": true, "least_direct_gap_eV": 1.62, "density_g_per_cm3": 4.67, "volume_Å3_per_atom": 16.27, "magnetic_order": "none", "formation_energy_with_spin_orbit_eV_per_atom": -1.513, "band_gap_with_spin_orbit_eV": 1.56, "least_direct_gap_with_spin_orbit_eV": 1.56, "dimensions_of_bonding": 3, "is_polar": false, "nearest_neighbours_Å": {"Os–O": 1.86, "Na–O": 2.35, "Rb–O": 2.75}, "neighbours": {"Rb": "6 O (2 at 2.75, 2 at 2.79 and 2 at 2.94 Å)", "Na": "6 O (2 at 2.35, 2 at 2.36 and 2 at 2.47 Å)", "Os": "6 O at 1.86 Å [OsO₆ octahedron]", "O1": "1 Os at 1.86 Å, 2 Na at 2.35 Å and 2 Rb at 2.75 Å", "O2": "1 Os at 1.86 Å, 2 Na at 2.36 and 2.47 Å and 2 Rb at 2.79 and 2.94 Å"}, "shortest_distances_of_other_pairs_Å": {"Na–Na": 3.1, "Rb–Rb": 3.25, "Na–Os": 3.28, "Rb–Na": 3.65, "Rb–Os": 3.74}, "lowest_mixture_of_other_formulas": [{"formula": "Rb7NaOs2O12", "space_group": "R32", "share_of_atoms": 0.4, "formation_energy_eV_per_atom": -1.544, "structure_is_from": "our own calculations"}, {"formula": "Na5OsO6", "space_group": "C2/m", "share_of_atoms": 0.393, "formation_energy_eV_per_atom": -1.619, "structure_is_from": "the Materials Project"}, {"formula": "Rb2OsO5", "space_group": "P6_3/m", "share_of_atoms": 0.174, "formation_energy_eV_per_atom": -1.496, "structure_is_by_analogy": true}, {"formula": "RbO2", "space_group": "Immm", "share_of_atoms": 0.033, "formation_energy_eV_per_atom": -0.936, "structure_is_by_analogy": true}], "energy_above_that_mixture_meV_per_atom": 32}, "notes_on_the_results": {"notes": ["Through its 6 O, Na shares edges with 3 Na and 3 Os. Through its 6 O, Os shares edges with 6 Na. That count leaves out Rb.", "No moments survive from a start with parallel spins.", "The band gap is direct, at the zone-boundary point k = (0, 1, 0). Here k is in the reciprocal axes of the conventional cell."]}, "run_times": {"relaxation_and_ground_state": ["The learned potential PET-MAD, first guess at the structure, which DFT may not use (11 atoms): 17 s on 4 vCPUs (Intel Xeon).", "r²SCAN single point, 3 runs (11 atoms): from 9 s (32 k-points) to 23 s (245 k-points) on 4 vCPUs (Intel Xeon), summing to 48 s.", "r²SCAN relaxation (11 atoms, 63 k-points, 6 steps): 17 s on 4 vCPUs (Intel Xeon).", "r²SCAN single point with band energies (11 atoms, 63 k-points, bands at 110 k-points): 8 s on 16 vCPUs (Intel Xeon).", "r²SCAN single point with band energies (11 atoms, 63 k-points, bands at 5 k-points): 11 s on 4 vCPUs (Intel Xeon).", "r²SCAN+SOC single point with band energies (11 atoms, 32 k-points, bands at 9 k-points): 5 s on 16 vCPUs (Intel Xeon).", "Together these used 9.7 vCPU-minutes."]}}